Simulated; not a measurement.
{"formula": "Sc5Sn3", "space_group": "P6_3/mcm", "property": "relaxed structure and ground state", "method": {"name": "vdW-DF2", "program": "VASP 6.6.1", "in_general": "The crystal is relaxed with density functional theory in VASP, a plane-wave PAW code, using vdW-DF2, a nonlocal van der Waals functional, with spin. DFT starts from a learned potential's guess (PET-MAD or PET-OMat) where that lies near the starting structure, and from the starting structure too where the guess goes far. A few collinear magnetic orders are tried wherever a moment survives, and the relaxation keeps the starting symmetry unless such an order lowers it. All this is at 0 K, for perfectly ordered crystals, without zero-point energy, spin–orbit coupling or a Hubbard U. VASP gives the energies, forces and stresses, and our own optimiser moves the atoms and the cell, with the stress corrected for the finite cutoff."}, "values": {"volume_Å3_per_atom": 24.77, "density_g_per_cm3": 4.87, "formation_energy_eV_per_atom": -0.505, "band_gap_eV": 0.0, "magnetic_order": "none"}, "structure": {"cell": {"a": 8.579, "c": 6.218}, "sites": [["Sc", "4d", "1/3", "2/3", 0], ["Sc", "6g", 0.2339, 0, 0.25], ["Sn", "6g", 0.6071, 0, 0.25]], "relaxed_in": "vdW-DF2", "starting_structure": "a measured one from the Crystallography Open Database", "before_relaxation": {"space_group": "P6_3/mcm", "cell": {"a": 8.35, "c": 6.055}, "sites": [["Sc", "4d", "1/3", "2/3", 0], ["Sc", "6g", 0.2376, 0, 0.25], ["Sn", "6g", 0.6049, 0, 0.25]]}}, "measured": ["Measured at an unlisted temperature: a = 8.350 Å and c = 6.055 Å (Derkach et al., Zeitschrift für Kristallographie - New Crystal Structures 212, 290, 1997; COD 8104090). The relaxed volume is 8.4% larger. In the measured cell, the relaxed fractional coordinates put every atom within 0.04 Å of its measured place."], "notes_on_the_results": {"notes": ["Relaxed Sc₅Sn₃: space group P6_3/mcm, 16 atoms in the primitive cell, 24.77 Å³ per atom, 4.87 g/cm³", "Neighbours: Sc1 has 6 Sn at 3.07 Å and 8 Sc (2 at 3.11 and 6 at 3.71 Å). Sc2 has 5 Sn (2 at 2.94, 1 at 3.20 and 2 at 3.40 Å) and 10 Sc (2 at 3.48, 4 at 3.70 and 4 at 3.71 Å). Sn has 9 Sc at 2.94 to 3.40 Å and 2 Sn at 3.61 Å.", "Formation energy: −0.505 eV per atom, from hcp Sc (space group P6_3/mmc) and grey Sn (space group Fd-3m).", "Magnetism: no moments. No lower state came from starting with parallel spins.", "Band gap (vdW-DF2): none, so it is a metal. The density of states at the Fermi level, averaged over about 0.1 eV, is 0.71 per eV per atom."]}, "run_times": {"this_calculation": ["VASP, vdW-DF2 single point, 4 runs (16 atoms): from 1.8 min (80 k-points, light settings) to 6.1 min (175 k-points) on 32 vCPUs (AMD EPYC), summing to 14 min.", "The learned potential PET-OMat, finite-difference Hessian to precondition DFT's relaxation (16 atoms): 10 s on 4 vCPUs (AMD EPYC).", "VASP, vdW-DF2 relaxation (16 atoms, 80 k-points, 4 steps): 7.5 min on 32 vCPUs (Intel Xeon).", "VASP, vdW-DF2 single point with band energies (16 atoms, 175 k-points, bands at 47 k-points): 12 min on 32 vCPUs (AMD EPYC).", "Together these used 18 vCPU-hours."]}}